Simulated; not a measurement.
{"formula": "FePO4", "space_group": "Pbca", "property": "electric field gradients and quadrupole couplings", "method": {"name": "r²SCAN+U (U = 2.5 eV on Fe)", "program": "dft", "known_error": "In our tests on 74 crystals, none a known magnet or with a U, 83 quadrupole couplings lay typically 10% from the measured ones, but small ones can be far off, and in four salts with nearly degenerate d orbitals Fe's Mössbauer splittings were mostly 1.6 to 3 times too large."}, "notes": ["The gradients are for atoms at rest. Vzz is the tensor's principal value of largest size. A coupling is the size of eQVzz/h, for the isotope's tabulated quadrupole moment Q (Stone, IAEA, INDC(NDS)-0833, 2021). A site's number counts its element's sites in the structure's order.", "The gradients are those of the magnetic state, whose order, uneven filling of the orbitals or slight distortion can give a site a gradient or an asymmetry that the structure's symmetry forbids. Where it makes a site's atoms differ, the largest is given. An NQR line leaves out the hyperfine field of that order, which would split it.", "The remaining notes are on the crystal's structure and ground state.", "A real form can lie above another if it is made at high pressure or temperature. DFT can also misrank two forms, as r²SCAN puts rutile above anatase, and hcp Co above bcc.", "In our tests on oxides, the gap in r²SCAN with a U missed measured ones by 0.5 eV on average, and was about as often too wide as too narrow.", "r²SCAN+U can choose the wrong magnetic order, or give one to a crystal that really has none."], "caution": "Some of these results are doubtful; see the notes after them.", "structure": {"cell": {"a": 8.724, "b": 9.284, "c": 9.416}, "sites": [["Fe", "8c", 0.0688, 0.2126, 0.1015], ["P", "8c", 0.1179, 0.6166, 0.6774], ["O", "8c", 0.0202, 0.1578, 0.9161], ["O", "8c", 0.1029, 0.6954, 0.8199], ["O", "8c", 0.1178, 0.0463, 0.204], ["O", "8c", 0.2325, 0.1586, 0.6033]], "relaxed_in": "r²SCAN+U (U = 2.5 eV on Fe)", "starting_structure": "a measured one from the Crystallography Open Database"}, "values": {"sites": {"Fe": {"Vzz_1e21_V_per_m2": 2.18, "asymmetry": 0.88}, "P": {"Vzz_1e21_V_per_m2": 0.83, "asymmetry": 0.68}, "O1": {"Vzz_1e21_V_per_m2": 9.66, "asymmetry": 0.18, "Vzz_axis": "towards a neighbouring P", "isotope": "17O", "quadrupole_coupling_size_MHz": 5.98, "highest_NQR_line_MHz": 1.78}, "O2": {"Vzz_1e21_V_per_m2": 9.27, "asymmetry": 0.3, "Vzz_axis": "at 14° to its shortest bond (to P)", "isotope": "17O", "quadrupole_coupling_size_MHz": 5.74, "highest_NQR_line_MHz": 1.69}, "O3": {"Vzz_1e21_V_per_m2": 9.62, "asymmetry": 0.24, "Vzz_axis": "towards a neighbouring P", "isotope": "17O", "quadrupole_coupling_size_MHz": 5.96, "highest_NQR_line_MHz": 1.77}, "O4": {"Vzz_1e21_V_per_m2": 9.95, "asymmetry": 0.15, "Vzz_axis": "towards a neighbouring P", "isotope": "17O", "quadrupole_coupling_size_MHz": 6.16, "highest_NQR_line_MHz": 1.84}}}, "ground_state": {"method": "r²SCAN+U", "program": "dft", "energy_above_hull_meV_per_atom": 30, "magnetic_order": "antiferromagnetic"}, "notes_on_the_results": {"notes": ["By Löwdin's projections, O1's p orbital along the axis of Vzz holds 1.58 electrons, and the two across it 1.80 each on average; O3's p orbital along the axis of Vzz holds 1.57 electrons, and the two across it 1.79 each on average; O4's p orbital along the axis of Vzz holds 1.58 electrons, and the two across it 1.80 each on average. These counts move charge from anions to cations, so they compare only between sites with like neighbours, and to about 0.03 electron. In our tests such counts followed large changes of a gradient, but not always those of about 10%.", "Where the asymmetry is near 1, Vzz's sign and axis say little.", "The remaining notes are on the crystal's structure and ground state.", "The crystal lies 30 meV per atom above another structure of this formula, one from the Materials Project in space group P-1.", "Another structure of this formula, a measured one (COD 1518115) in space group P3_121, lies 13 meV per atom below the crystal."]}, "run_times": {"this_property": ["r²SCAN+U single point with electric field gradients (48 atoms, 54 k-points, spin-polarised): 2.1 min on 16 vCPUs (AMD EPYC).", "r²SCAN+U single point (48 atoms, 54 k-points, spin-polarised): 2.2 min on 16 vCPUs (AMD EPYC).", "Together these used 69 vCPU-minutes."]}}